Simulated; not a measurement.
{"formula": "Mg5In5Sn2", "space_group": "C2/m", "property": "electric field gradients and quadrupole couplings", "method": {"name": "r²SCAN", "program": "dft", "known_error": "In our tests on 74 crystals, 83 quadrupole couplings of various elements lay typically 10% from the measured ones, and within 25% four times in five, though small ones can be far off."}, "notes": ["The gradients are for atoms at rest. Vzz is the tensor's principal value of largest size. A coupling is the size of eQVzz/h, for the isotope's tabulated quadrupole moment Q (Stone, IAEA, INDC(NDS)-0833, 2021). A site's number counts its element's sites in the structure's order.", "Spin–orbit coupling is left out, which can move the gradients at and beside In and Sn. In our tests it moved some heavy elements' by next to nothing, and Bi's in Bi₂Se₃ by over half."], "caution": "Some of these results are doubtful; see the notes after them.", "values": {"sites": {"Mg1": {"Vzz_1e21_V_per_m2": -0.24, "asymmetry": 1.0, "isotope": "25Mg", "quadrupole_coupling_size_MHz": 1.17, "highest_NQR_line_MHz": 0.31}, "Mg2": {"Vzz_1e21_V_per_m2": -0.14, "asymmetry": 0.37, "isotope": "25Mg", "quadrupole_coupling_size_MHz": 0.685, "highest_NQR_line_MHz": 0.201}, "Mg3": {"Vzz_1e21_V_per_m2": 0.11, "asymmetry": 0.32, "isotope": "25Mg", "quadrupole_coupling_size_MHz": 0.521, "highest_NQR_line_MHz": 0.153}, "In1": {"Vzz_1e21_V_per_m2": 5.36, "asymmetry": 0.73, "Vzz_axis": "along a", "isotope": "115In", "quadrupole_coupling_size_MHz": 100, "highest_NQR_line_MHz": 15.9}, "In2": {"Vzz_1e21_V_per_m2": 3.48, "asymmetry": 0.34, "Vzz_axis": "at 84° to its shortest bond (to Mg)", "isotope": "115In", "quadrupole_coupling_size_MHz": 65.1, "highest_NQR_line_MHz": 10.7}, "In3": {"Vzz_1e21_V_per_m2": 4.77, "asymmetry": 0.39, "Vzz_axis": "at 83° to its shortest bond (to In)", "isotope": "115In", "quadrupole_coupling_size_MHz": 89.1, "highest_NQR_line_MHz": 14.7}, "Sn": {"Vzz_1e21_V_per_m2": 10.3, "asymmetry": 0.46}}}, "structure": {"cell": {"a": 14.542, "b": 4.399, "c": 10.133, "beta": 118.84}, "sites": [["Mg", "2a", 0, 0, 0], ["Mg", "4i", 0.0824, 0, 0.7501], ["Mg", "4i", 0.1668, 0, 0.4979], ["In", "2d", 0, 0.5, 0.5], ["In", "4i", 0.2565, 0, 0.2544], ["In", "4i", 0.334, 0, 0.9937], ["Sn", "4i", 0.4188, 0, 0.7435]], "relaxed_in": "r²SCAN", "starting_structure": "a calculated one from the Alexandria database"}, "ground_state": {"method": "r²SCAN", "program": "dft", "energy_above_hull_meV_per_atom": 78, "magnetic_order": "none"}, "notes_on_the_results": {"notes": ["At In2, a coarser mesh of k-points changes the gradient by 12%.", "At In3, a coarser mesh of k-points changes the gradient by 8%.", "By Löwdin's projections, In1's p orbital along the axis of Vzz holds 0.77 electrons, and the two across it 0.96 each on average; In2's p orbital along the axis of Vzz holds 0.77 electrons, and the two across it 0.82 each on average; In3's p orbital along the axis of Vzz holds 0.68 electrons, and the two across it 0.79 each on average. These counts move charge from anions to cations, so they compare only between sites with like neighbours, and to about 0.03 electron. In our tests an imbalance of under 0.2 electron followed the gradient poorly.", "At Mg1, Mg2, Mg3 and Sn, a coarser mesh of k-points may change the gradient by up to a quarter, or by 0.04 × 10²¹ V/m² where it is small.", "Where the asymmetry is near 1, Vzz's sign and axis say little."]}, "run_times": {"this_property": ["r²SCAN single point with electric field gradients, 2 runs (12 atoms): 12 s (300 k-points) and 28 s (735 k-points) on 16 vCPUs (AMD EPYC).", "r²SCAN single point (12 atoms, 300 k-points): 17 s on 16 vCPUs (AMD EPYC).", "Together these used 15 vCPU-minutes."]}}